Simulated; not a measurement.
{"formula": "Pb4Zr3TiO12", "space_group": "I4mm", "property": "a calculation that gave no result", "of": {"calculation": "a search for hops in a learned potential", "settings": {"ion": "O", "by": "interstitial"}}, "method": {"name": "a search for hops in a learned potential, for the crystal as relaxed in r²SCAN", "program": "UPET 0.3.1, and the DFT code"}, "notes": ["The remaining notes are on the crystal's structure and ground state.", "The gap in r²SCAN is typically 20 to 30% too narrow, by our tests.", "With spin–orbit coupling a gap in r²SCAN is usually too narrow, so it needn't be nearer the real one than the gap without."], "structure": {"cell": {"a": 8.148, "c": 8.56}, "sites": [["Pb", "8c", 0.2385, 0.2385, 0], ["Zr", "2a", 0, 0, 0.2901], ["Zr", "4b", 0, 0.5, 0.2836], ["Ti", "2a", 0, 0, 0.774], ["O", "2a", 0, 0, 0.0598], ["O", "2a", 0, 0, 0.57], ["O", "4b", 0, 0.5, 0.0535], ["O", "8d", 0.2405, 0, 0.8204], ["O", "8d", 0.2511, 0, 0.3276]], "relaxed_in": "r²SCAN", "starting_structure": "an ordered model of a disordered alloy, made by putting other elements into a structure from the Materials Project or the Crystallography Open Database and relaxing it with the learned potential PET-OMat"}, "ground_state": {"method": "r²SCAN", "program": "dft", "energy_above_hull_meV_per_atom": 40, "magnetic_order": "none"}, "notes_on_the_results": {"notes": ["No barrier is given for interstitial O, since the search in the learned potential failed to reach the saddle of a hop that may decide the barrier, and a second search, in PET-OMat, gave no sound path either. So DFT had no sound path to calculate. The search ran in the learned potential PET-MAD, in a supercell of 80 atoms that repeats every 11.5 Å, with the crystal's lattice held. The interstitial's forms were then relaxed again in a cell of 320 atoms (16.3 Å), whose energies are given. The potential has no notion of charge. In PET-MAD the perfect supercell is slightly unstable: relaxed from small random shifts, its atoms end up to 0.25 Å from their sites, and its energy falls by 2.6 meV per atom, or 0.21 eV in all. The hops are those of the distorted supercell, with one of each kind standing for the rest. The interstitial can rest in several forms. The lowest turned up only along one of the paths, and is a pair of O atoms 2.20 Å apart that share one O5 site. Form A, which is 1.20 eV higher, is at (0.24, 0.91, 0.29), with 2 Zr at 2.19 to 2.22 Å and 1 O at 1.47 Å. Form B, which is 1.31 eV higher, is at (0.00, 0.38, 0.09), with 1 Zr at 2.10 Å and 1 O at 1.45 Å. Form C, which is 1.35 eV higher, is at (0.00, 0.09, 0.58), with 1 Ti at 1.99 Å and 1 O at 1.46 Å. Form D, which is 1.35 eV higher, is at (0.00, 0.75, 0.22), with 2 Zr at 2.15 to 2.21 Å and 1 O at 1.47 Å. Halfway along, and roughly relaxed by the potential in the smaller cell, 3 hops whose saddles weren't reached lie at 0.36 eV, 0.37 eV and 0.42 eV. The search broke down there, so that is no result. The search was then repeated with PET-OMat as the potential. As the potential relaxes them, without DFT, the hops that it followed to a saddle cross the crystal along c at 0.11 eV, which fails a check and may be far off. That figure doesn't count as a value. Halfway along, and roughly relaxed by the potential in the smaller cell, 2 hops whose saddles weren't reached lie at 0.16 eV and 0.18 eV. The search broke down there, so that is no result. One of their bands had its highest image at 39.95 eV when given up, which is no result either. Every barrier, place, length and energy here, but the perfect crystal's, comes from structures that the learned potential relaxed and DFT didn't. Fixed settings of the search for hops, unless a run says otherwise: BFGS relaxes the defect's forms to 0.015 eV/Å or for 150 steps, whichever comes first. A band starts with 5 to 9 images between its ends, and has springs of 1 eV/Å² and the improved tangent. FIRE moves it to 0.3 eV/Å or for 25 steps, and then, with its top image climbing and looser limits for the others, to 0.04 eV/Å or for 80 steps. A band that passes a resting place is split there. A top image that hasn't settled is then moved on its own, by BFGS. A hop is given up if its ends relax to other places, if over 0.12 eV/Å is left on its top image, or if an atom jumps over 2.2 Å between images. In a larger cell BFGS relaxes each form and saddle to 0.01 eV/Å or for 110 steps, with a saddle kept from moving along its band. Any band still running 120 minutes into the search is stopped, and so is any relaxation at 180 minutes. Within one search, any second potential only recalculates the energies, with no atom moved, and its figures aren't given here.", "The remaining notes are on the crystal's structure and ground state.", "Another structure of this formula, one from the Materials Project in space group Pm, lies 9 meV per atom below the crystal."]}, "run_times": {"this_calculation": ["The learned potential PET-MAD, relaxations and nudged elastic bands for an interstitial's hops (81 atoms, at least 1 path, minima and saddles relaxed again with 321 atoms): 81 min on 16 vCPUs (Intel Xeon).", "The learned potential PET-OMat, relaxations and nudged elastic bands for an interstitial's hops (81 atoms, at least 4 paths, minima and saddles relaxed again with 321 atoms): 60 min on 16 vCPUs (AMD EPYC).", "Together these used 38 vCPU-hours."]}}